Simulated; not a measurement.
{"formula": "RaMnSbF", "space_group": "P4/nmm", "property": "electric field gradients and quadrupole couplings", "method": {"name": "r²SCAN+rVV10", "program": "dft", "known_error": "In our tests on 74 crystals, none a known magnet or with a U, 83 quadrupole couplings lay typically 10% from the measured ones, but small ones can be far off, and in four salts with nearly degenerate d orbitals Fe's Mössbauer splittings were mostly 1.6 to 3 times too large."}, "notes": ["The gradients are for atoms at rest. Vzz is the tensor's principal value of largest size. A coupling is the size of eQVzz/h, for the isotope's tabulated quadrupole moment Q (Stone, IAEA, INDC(NDS)-0833, 2021).", "Spin–orbit coupling is left out, which can move the gradients at and beside Sb. In our tests it moved some heavy elements' by next to nothing, and Bi's in Bi₂Se₃ by over half.", "We haven't compared a gradient at Ra with measurement, so the known error doesn't cover it.", "The gradients are those of the magnetic state, whose order, uneven filling of the orbitals or slight distortion can give a site a gradient or an asymmetry that the structure's symmetry forbids. Where it makes a site's atoms differ, the largest is given. An NQR line leaves out the hyperfine field of that order, which would split it.", "The remaining notes are on the crystal's structure and ground state.", "Nearly all the compounds of Ra from which the hull is built are copies of like elements' compounds, so a missing competing phase is likelier than usual.", "Without a U, the gap in r²SCAN+rVV10 of a compound with moments on an open d shell can be several times too narrow.", "With spin–orbit coupling a gap in r²SCAN+rVV10 is usually too narrow, so it needn't be nearer the real one than the gap without.", "r²SCAN+rVV10 can choose the wrong magnetic order, or give one to a crystal that really has none."], "structure": {"origin_choice": 2, "cell": {"a": 4.537, "c": 9.963}, "sites": [["Ra", "2c", 0.25, 0.25, 0.3489], ["Mn", "2a", 0.75, 0.25, 0], ["Sb", "2c", 0.25, 0.25, 0.841], ["F", "2b", 0.75, 0.25, 0.5]], "relaxed_in": "r²SCAN+rVV10", "starting_structure": "a guess, made by putting other elements into another crystal's structure, with its cell estimated from like compounds, by learned potentials and a fit to DFT's volumes"}, "values": {"sites": {"Ra": {"Vzz_1e21_V_per_m2": 5.78, "asymmetry": 0.0}, "Mn": {"Vzz_1e21_V_per_m2": 1.3, "asymmetry": 0.0, "isotope": "55Mn", "quadrupole_coupling_size_MHz": 10.4, "highest_NQR_line_MHz": 3.11}, "Sb": {"Vzz_1e21_V_per_m2": -3.22, "asymmetry": 0.0, "Vzz_axis": "along c", "isotope": "121Sb", "quadrupole_coupling_size_MHz": 42.3, "highest_NQR_line_MHz": 12.7}, "F": {"Vzz_1e21_V_per_m2": 0.114, "asymmetry": 0.0}}}, "ground_state": {"method": "r²SCAN+rVV10", "program": "dft", "energy_above_hull_meV_per_atom": 0, "magnetic_order": "antiferromagnetic"}, "notes_on_the_results": {"notes": ["By Löwdin's projections, Sb's p orbital along the axis of Vzz holds 1.45 electrons, and the two across it 1.40 each on average. These counts move charge from anions to cations, so they compare only between sites with like neighbours, and to about 0.03 electron. In our tests an imbalance of under 0.2 electron followed the gradient poorly."]}, "run_times": {"this_property": ["r²SCAN+rVV10 single point with electric field gradients (8 atoms, 192 k-points, spin-polarised): 2.4 min on 4 vCPUs (Intel Xeon).", "r²SCAN+rVV10 single point (8 atoms, 192 k-points, spin-polarised): 1.7 min on 4 vCPUs (Intel Xeon).", "Together these used 16 vCPU-minutes."]}}